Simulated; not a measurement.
{"formula": "K3H5P4O14", "space_group": "C2/c", "property": "surface energy and band edges", "of": {"face": "(2 0 -1)", "terminations": ["H (out of HO), with O (out of KO2) at 0.38 Å, O at 1.65 Å, P (out of KP) at 1.80 Å, 2 O (out of HO4) at 2.51 Å, K (out of KP) at 3.16 Å, O at 3.73 Å, PO at 3.88 Å, HO at 4.20 Å, H at 4.44 Å, KO (out of KO2) at 4.59 Å, H at 4.72 Å, O (out of HO) at 4.98 Å, PO at 5.28 Å, O at 5.43 Å, O at 5.86 Å, KP at 6.01 Å and HO4 at 6.69 Å beneath it as cut", "H (out of HO), with O (out of KO2) at 0.38 Å, O at 1.65 Å, P (out of KP) at 1.80 Å, HO2 (out of HO4) at 2.50 Å, K (out of KP) at 3.16 Å, O at 3.73 Å, PO at 3.88 Å, HO at 4.20 Å, H at 4.44 Å, KO (out of KO2) at 4.59 Å, H at 4.72 Å, O (out of HO) at 4.98 Å and PO at 5.28 Å beneath it as cut"]}, "method": {"name": "r²SCAN on a slab", "program": "dft"}, "notes": ["The cut isn't flat, but goes round some atoms.", "The cut breaks 15.5 K–O (2.81 to 2.96 Å) and 1.3 H–O (1.20 Å) bonds per nm², besides 2.6 H···O (1.56 Å) hydrogen bonds, for the two new faces together.", "The slab's two sides differ, so its energy and stress are their means, and any pair of numbers is in the order of the terminations.", "The slab is bare and stoichiometric. A learned potential (PET-OMat) chose its cut.", "The remaining notes are on the crystal's structure and ground state.", "The gap in r²SCAN is typically 20 to 30% too narrow, by our tests."], "caution": "Some of these results are doubtful; see the notes after them.", "values": {"mean_surface_energy_J_per_m2": null, "ionisation_energy_eV": null, "electron_affinity_eV": null}, "structure": {"cell": {"a": 17.195, "b": 8.937, "c": 10.949, "beta": 128.98}, "sites": [["K", "4e", 0, 0.4402, 0.25], ["K", "8f", 0.1519, 0.0545, 0.3851], ["H", "4a", 0, 0, 0], ["H", "8f", 0.1733, 0.3196, 0.0532], ["H", "8f", 0.2501, 0.0316, 0.734], ["P", "8f", 0.0323, 0.2392, 0.9844], ["P", "8f", 0.1782, 0.3088, 0.6902], ["O", "8f", 0.0095, 0.0786, 0.9212], ["O", "8f", 0.0688, 0.2534, 0.1478], ["O", "8f", 0.0674, 0.3363, 0.6367], ["O", "8f", 0.1012, 0.3144, 0.9544], ["O", "8f", 0.1738, 0.3152, 0.5502], ["O", "8f", 0.2185, 0.1666, 0.788], ["O", "8f", 0.2374, 0.4424, 0.808]], "relaxed_in": "r²SCAN", "starting_structure": "a measured one from the Crystallography Open Database", "slab": {"atoms": 156, "thickness_A": 25.3, "surface_cell": {"a": 8.94, "b": 9.76, "gamma": 117.2}}}, "ground_state": {"method": "r²SCAN", "program": "dft", "energy_above_hull_meV_per_atom": 0, "magnetic_order": "none"}, "notes_on_the_results": {"notes": ["As cut, the slab has an electric field inside, from a polar cut or from charge that passes between its sides, and it wasn't relaxed. Another termination of this face needn't have one. Such a field tilts a slab's levels, and makes its energy depend on its thickness. So its figures are unreliable, and none is given as a value."], "on_the_method": {"known_error": "None applies, since it gives no value."}}, "run_times": {"this_property": ["The learned potential PET-OMat, first guess at the structure, which DFT may not use (52 atoms): 12 s on 4 vCPUs (Intel Xeon).", "The learned potential PET-OMat, screening and relaxations of candidate slabs, 7 runs: from 12 s (at most 128 atoms) to 11 min (at most 200 atoms, 6 faces) on 16 vCPUs, summing to 43 min.", "r²SCAN relaxation in a fixed cell, 4 runs (4 k-points, cell with vacuum): from 80 s (104 atoms, 13 steps) to 2.0 min (156 atoms, 10 steps) on 16 vCPUs (AMD EPYC), summing to 6.2 min.", "r²SCAN single point, 20 runs: from 14 s (52 atoms, 3×3×3 k-mesh) to 15 min (260 atoms, 24 k-points, cell with vacuum) on 16 vCPUs, summing to 50 min.", "r²SCAN single point with band energies, 3 runs: from 9 s (52 atoms, 16 k-points, bands at 1 k-point) to 2.3 min (156 atoms, 9 k-points, bands at 14 k-points, cell with vacuum) on 16 vCPUs (AMD EPYC), summing to 3.9 min.", "HSE06 single point with band energies (52 atoms, 16 k-points, bands at 2 k-points): 36 s on 32 vCPUs (Intel Xeon).", "HSE06 single point, 2 runs (104 atoms, 4 k-points, cell with vacuum): 4.2 to 4.3 min each on 16 vCPUs (Intel Xeon).", "Together these used 30 vCPU-hours.", "These runs were for 5 cuts of its faces together."]}}